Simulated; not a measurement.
{"formula": "TaMnRu2", "space_group": "P4/mmm", "property": "relaxed structure and formation energy", "method": {"name": "r²SCAN", "program": "dft", "known_error": "On magnetic metals in our tests, it missed measured formation enthalpies by 0.08 eV per atom and volumes by 2% on average. Its competing phases and elements may have used one too. Put on one zero, their energies agreed within 0.13 meV per atom in nine of ten, but about one magnetic run in fifty ended in another state."}, "notes": ["A learned potential took the relaxation's first steps, and DFT finished it. No distortion of lower symmetry was looked for, except any that an order of spins or orbitals brings, so the crystal may be unstable against one.", "The values with spin–orbit coupling rest on a further run, with no atom moved and the spins started along c. All the others leave it out.", "The hull is built from a list of measured and predicted phases of these elements, in the same method. Most of those were relaxed by a learned potential and then loosely by DFT, which in a few left the potential's cell as it was.", "In our tests the cohesive energies of 22 transition metals missed by 0.4 eV per atom on average, and a compound carries its elements' errors in proportion.", "The states at the Fermi level are averaged over about 0.1 eV.", "The formation energy is relative to bcc Ta, antiferromagnetic δ-Mn (lower in r²SCAN than its usual form) and hcp Ru.", "r²SCAN can give a metal moments that are too large, or that the real one lacks, and can choose the wrong order."], "caution": "Some of these results are doubtful; see the notes after them.", "structure": {"cell": {"a": 4.308, "c": 3.163}, "sites": [["Ta", "1a", 0, 0, 0], ["Mn", "1c", 0.5, 0.5, 0], ["Ru", "2e", 0, 0.5, 0.5]], "relaxed_in": "r²SCAN", "before_relaxation": {"source": "a calculated one from the Open Quantum Materials Database", "space_group": "P4/mmm", "cell": {"a": 4.304, "c": 3.191}, "sites": [["Ta", "1a", 0, 0, 0], ["Mn", "1c", 0.5, 0.5, 0], ["Ru", "2e", 0, 0.5, 0.5]]}}, "values": {"formation_energy_eV_per_atom": -0.394, "energy_above_hull_meV_per_atom": 0, "cohesive_energy_eV_per_atom": 6.34, "band_gap_eV": 0.0, "states_at_fermi_level_per_eV_per_atom": 0.41, "unenhanced_sommerfeld_coefficient_mJ_per_K2_per_mol_of_atoms": 0.96, "density_g_per_cm3": 12.39, "volume_Å3_per_atom": 14.67, "magnetic_order": "ferromagnetic", "kind_of_order_is_decided_in_this_method": true, "net_moment_μB_per_formula_unit": 4.0, "formation_energy_with_spin_orbit_eV_per_atom": -0.398, "band_gap_with_spin_orbit_eV": 0.0, "states_at_fermi_level_with_spin_orbit_per_eV_per_atom": 0.4, "dimensions_of_bonding": 3, "is_polar": false, "nearest_neighbours_Å": {"Mn–Ru": 2.67, "Ta–Ru": 2.67}, "neighbours": {"Ta": "8 Ru at 2.67 Å, 4 Mn at 3.05 Å and 2 Ta at 3.16 Å", "Mn": "8 Ru at 2.67 Å and 4 Ta at 3.05 Å", "Ru": "4 Ta at 2.67 Å, 4 Mn at 2.67 Å and 6 Ru (4 at 3.05 and 2 at 3.16 Å)"}, "shortest_distances_of_other_pairs_Å": {"Mn–Mn": 3.16}, "lowest_mixture_of_other_formulas": [{"formula": "Ta2MnRu3", "space_group": "P4/mmm", "share_of_atoms": 0.75, "formation_energy_eV_per_atom": -0.429, "structure_is_from": "Alexandria"}, {"formula": "MnRu", "space_group": "Pm-3m", "share_of_atoms": 0.25, "formation_energy_eV_per_atom": -0.122, "structure_is_by_analogy": true}], "energy_above_that_mixture_meV_per_atom": -42}, "notes_on_the_results": {"notes": ["Another structure of this formula, one from the Materials Project in space group Fm-3m, lies 1 meV per atom below the crystal, which counts as a tie, and has nearly the same volume."]}, "run_times": {"relaxation_and_ground_state": ["The learned potential PET-OMat, first guess at the structure, which DFT may not use (4 atoms): 13 s on 4 vCPUs (AMD EPYC).", "r²SCAN single point, 12 runs (spin-polarised): from 7 s (4 atoms, 144 k-points) to 40 s (16 atoms, 196 k-points, light settings) on 4 vCPUs (AMD EPYC), summing to 3.1 min.", "r²SCAN single point, 4 runs (spin-polarised): from 13 s (16 atoms, 224 k-points, light settings) to 60 s (16 atoms, 896 k-points) on 16 vCPUs (AMD EPYC), summing to 1.7 min.", "r²SCAN relaxation (4 atoms, 576 k-points, spin-polarised, 5 steps): 14 s on 4 vCPUs (AMD EPYC).", "r²SCAN relaxation, 6 runs (spin-polarised): from 12 s (8 atoms, 288 k-points, 5 steps) to 32 s (16 atoms, 196 k-points, 4 steps) on 16 vCPUs, summing to 1.9 min.", "r²SCAN single point with band energies (4 atoms, 3,584 k-points, bands at 333 k-points, spin-polarised): 11 s on 16 vCPUs (AMD EPYC).", "r²SCAN single point with density of states (4 atoms, 2,662 k-points, spin-polarised): 11 s on 16 vCPUs (AMD EPYC).", "r²SCAN+SOC single point with density of states (4 atoms, 2,662 k-points): 59 s on 16 vCPUs (AMD EPYC).", "Together these used 94 vCPU-minutes."]}}